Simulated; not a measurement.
{"formula": "Cu3VS4", "space_group": "P-43m", "property": "relaxed structure and ground state", "method": {"name": "r²SCAN", "program": "ABINIT 10.8.3", "in_general": "The crystal is relaxed with density functional theory in ABINIT, a plane-wave PAW code, using r²SCAN, a meta-GGA functional, with spin. DFT starts from a learned potential's guess (PET-MAD or PET-OMat) where that lies near the starting structure, and from the starting structure too where the guess goes far. A few collinear magnetic orders are tried wherever a moment survives, and the relaxation keeps the starting symmetry unless such an order lowers it. All this is at 0 K, for perfectly ordered crystals, without zero-point energy, spin–orbit coupling, a Hubbard U or long-range dispersion forces. ABINIT's PAW files are the JTH set, which was made with PBE."}, "values": {"volume_Å3_per_atom": 19.53, "density_g_per_cm3": 3.93, "formation_energy_eV_per_atom": -0.715, "band_gap_eV": 1.19, "least_direct_gap_eV": 1.52, "magnetic_order": "none"}, "structure": {"cell": {"a": 5.386}, "sites": [["Cu", "3c", 0, 0.5, 0.5], ["V", "1b", 0.5, 0.5, 0.5], ["S", "4e", 0.2634, 0.2634, 0.2634]], "relaxed_in": "r²SCAN", "starting_structure": "a measured one from the Crystallography Open Database", "before_relaxation": {"space_group": "P-43m", "cell": {"a": 5.391}, "sites": [["Cu", "3c", 0, 0.5, 0.5], ["V", "1b", 0.5, 0.5, 0.5], ["S", "4e", 0.2628, 0.2628, 0.2628]]}}, "measured": ["Measured at an unlisted temperature: a = 5.391 Å (Trojer, American Mineralogist 51, 890, 1966; COD 9000142). The relaxed volume is 0.3% smaller. In the measured cell, the relaxed fractional coordinates put every atom within 0.01 Å of its measured place."], "notes_on_the_results": {"notes": ["Relaxed Cu₃VS₄: space group P-43m, 8 atoms in the primitive cell, 19.53 Å³ per atom, 3.93 g/cm³", "Neighbours: Cu has 4 S at 2.29 Å and 2 V at 2.69 Å [CuS₄ tetrahedron, angles 104 to 112°]. V has 4 S at 2.21 Å and 6 Cu at 2.69 Å [VS₄ tetrahedron]. S has 1 V at 2.21 Å and 3 Cu at 2.29 Å. The shortest Cu–Cu distance is 3.81 Å.", "Formation energy: −0.715 eV per atom, from fcc Cu (space group Fm-3m), bcc V (space group Im-3m) and orthorhombic S₈ (space group Fddd).", "Magnetism: no moments survive from a start with parallel spins.", "Band gap (r²SCAN): 1.19 eV, indirect, from R to X. The least direct gap is 1.52 eV, at a point near k = (0.5, 0.5, 0.2). Here k is in the reciprocal axes of the conventional cell."]}, "run_times": {"this_calculation": ["ABINIT, r²SCAN single point, 2 runs (8 atoms): 1.7 min (128 k-points) and 2.6 min (32 k-points, spin-polarised, light settings) on 16 vCPUs (AMD EPYC).", "The learned potential PET-OMat, finite-difference Hessian to precondition DFT's relaxation (8 atoms): 14 s on 4 vCPUs (AMD EPYC).", "ABINIT, r²SCAN relaxation (8 atoms, 32 k-points, 3 steps): 3.6 min on 16 vCPUs (AMD EPYC).", "ABINIT, r²SCAN single point with band energies (8 atoms, 54 k-points, bands at 70 k-points): 2.7 min on 16 vCPUs (AMD EPYC).", "Together these used 2.8 vCPU-hours."]}}